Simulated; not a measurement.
{"formula": "TlRhBr6", "space_group": "C2/m", "property": "spin–orbit splittings at the band edges", "method": {"name": "r²SCAN with spin–orbit coupling", "program": "dft", "known_error": "In our tests on 11 semiconductors with no atom heavier than tellurium, r²SCAN's split-off energies were typically 5% under the measured ones (in Carrier and Wei, arXiv:cond-mat/0403409), while its gaps are usually too narrow, and its spin splittings have had only one test against measurement (Sakano et al., arXiv:1205.3005)."}, "notes": ["The bands, and so the gap, were made self-consistent with spin–orbit coupling, with no atom moved.", "The crystal has an inversion, which with time reversal keeps every level twofold, so no band's spins are split.", "Coordinates of k are in the reciprocal axes of the conventional cell.", "The remaining notes are on the crystal's structure and ground state.", "In our tests on compounds of Rh, Ir, Pd, Pt or Au with oxygen or a halogen, the gap in r²SCAN+rVV10 was typically 30 to 50% narrower than HSE06's, which may itself be too wide."], "caution": "The crystal's structure or ground state is in some doubt; see the notes after the results.", "structure": {"cell": {"a": 8.039, "b": 10.219, "c": 6.887, "beta": 110.58}, "sites": [["Tl", "2a", 0, 0, 0], ["Rh", "2c", 0, 0, 0.5], ["Br", "4i", 0.2664, 0, 0.3961], ["Br", "8j", 0.1298, 0.1697, 0.7703]], "relaxed_in": "r²SCAN+rVV10", "starting_structure": "a calculated one from the Alexandria database"}, "values": {"r²SCAN_gap_without_the_coupling_eV": 1.2, "r²SCAN_gap_with_the_coupling_eV": 1.2, "valence_top_at": "zone-boundary point k = (0, 1, 0)", "conduction_bottom_at": "Γ", "valence_spin_splitting_meV": 0, "valence_spin_splitting_coefficient_α_eV_Å": 0, "conduction_spin_splitting_meV": 0, "conduction_spin_splitting_coefficient_α_eV_Å": 0}, "ground_state": {"method": "r²SCAN+rVV10", "program": "dft", "energy_above_hull_meV_per_atom": 68, "magnetic_order": "none"}, "notes_on_the_results": {"notes": ["Without the coupling, neither edge is a threefold level that lies clear of the other bands, so no split-off energy is given.", "The remaining notes are on the crystal's structure and ground state.", "Started from a learned potential's guess instead, DFT relaxes the crystal into another form, with space group C2/m and 30.61 Å³ per atom, which is 18 meV per atom lower, and which the energy above the hull doesn't count."]}, "run_times": {"this_property": ["r²SCAN single point, 2 runs (8 atoms): 11 s (45 k-points) and 20 s (144 k-points) on 4 vCPUs (Intel Xeon).", "r²SCAN single point with band energies, 3 runs (8 atoms, 45 k-points): from 13 s (bands at 22 k-points) to 27 s (bands at 89 k-points) on 4 vCPUs (Intel Xeon), summing to 54 s.", "r²SCAN+SOC single point with band energies (8 atoms, 45 k-points, with a search for the band edges over many further k-points): 15 s on 16 vCPUs (Intel Xeon).", "Together these used 9.7 vCPU-minutes."]}}